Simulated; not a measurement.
{"formula": "Cu2CdGeSe4", "space_group": "Pmn2_1", "property": "point defect", "of": {"defect": "Cd vacancy"}, "method": {"name": "HSE06 supercell at one k-point, with the atoms held where r²SCAN left them after a search in PBEsol, and corrected for its size", "program": "VASP 6.6.1, with our DFT code for the band gap and the permittivities, our DFT code for the step to the valence-band top, and pydefect 0.10.1 for the correction", "known_error": "This sort of defect wasn't checked systematically, but donors' levels deeper than 0.1 eV were 0.3 eV from measured ones on average, and anion vacancies' 0.5 eV. Any check of this hybrid's levels against measurement, here or in the notes, used r²SCAN's step from the supercell's highest filled level to the valence-band top. None was repeated with the hybrid's own step, which is used here. That step is calculated in our DFT code, and is taken to be the same in VASP."}, "notes": ["Charges from +2 to −2 were calculated, in a supercell of 48 atoms whose images lie 9.6 Å apart. There, at one mean-value k-point, away from Γ, VASP relaxed 20 defect structures with PBEsol, and then, with r²SCAN, the best at each charge that the defect held. A relaxation stops, often at its first step in the second functional, once it is predicted to gain under 4 meV more in the first or 8 meV in the second, and that gain is counted. One that runs out of steps may have up to 50 meV left. The size correction (after Kumagai and Oba) uses a static permittivity of 12.0 to 12.6 by axis, from our DFT code's perturbation theory with r²SCAN. That functional gives this crystal a direct gap of only 0.21 eV, so the permittivity is a rough one, from a coarse k-mesh that avoids the points of high symmetry.", "At a charge of 0 or above, the vacancy's holes can bond the anions around it in many ways. So further starting structures brought those anions together, or moved one towards the empty site. The most promising new structures, if any, were also relaxed in r²SCAN, and count where it finds them clearly lower. A still lower one isn't ruled out.", "The remaining notes are on the crystal's structure and ground state.", "r²SCAN puts Cu's and Ag's filled d levels too high, so such a compound's gap is typically 0.6 to 1.1 eV too narrow, and can close."], "caution": "Some of these results are doubtful; see the notes after them.", "values": {"host_band_gap_eV": 0.94, "stable_charges": [0, -1, -2], "further_charges_may_be_stable": true, "transition_levels": [{"charges": "0/-1", "above_valence_band_eV": null, "below_conduction_band_eV": null}, {"charges": "-1/-2", "above_valence_band_eV": null, "below_conduction_band_eV": null}]}, "structure": {"cell": {"a": 8.102, "b": 6.891, "c": 6.62}, "sites": [["Cu", "4b", 0.2486, 0.1723, 0], ["Cd", "2a", 0, 0.3446, 0.4961], ["Ge", "2a", 0, 0.6745, 0.995], ["Se", "2a", 0, 0.3389, 0.8984], ["Se", "2a", 0, 0.7048, 0.3575], ["Se", "4b", 0.2336, 0.8463, 0.8627]], "relaxed_in": "r²SCAN", "starting_structure": "a calculated one from the Open Quantum Materials Database"}, "ground_state": {"method": "r²SCAN", "program": "our DFT code", "energy_above_hull_meV_per_atom": 6, "magnetic_order": "none"}, "notes_on_the_results": {"notes": ["VASP then ran HSE06 on three of the defect's structures and on the perfect cell, with the atoms held. Those are the states that were stable in r²SCAN or might become so, and the hybrid hasn't tested any other charge. The valence-band top is the perfect cell's highest level, moved by HSE06's own step from its k-point to the true top, and the gap of 0.9 eV is HSE06's by our DFT code. The step from the perfect cell's highest filled level to the valence-band top is 0.26 eV, by two HSE06 runs in our DFT code on r²SCAN's structures: the perfect supercell at its one k-point, and the crystal's own cell on a k-mesh. Having only one k-point shifts that level, usually downwards through the exact exchange, and counting the step from it cancels that error.", "A carrier is widely spread in the hybrid. In so small a cell its exchange with itself and the size correction then make its level too deep, so that isn't settled. In our tests such acceptors came out 0.15 to 0.35 eV deeper than measured.", "As the Fermi level rises through the gap, the defect's charge goes from 0 to −1, then −2. (0/−1) isn't settled, and came out 0.00 eV above the valence-band top and 0.93 eV below the conduction-band bottom. (−1/−2) isn't settled, and came out 0.41 eV above the valence-band top and 0.53 eV below the conduction-band bottom. No positive state was found to be stable in the gap.", "Counting from the valence-band top, the study from r²SCAN's energies, in the same gap, has (0/−1) not settled; (−1/−2) at 0.20 eV.", "At a charge of −2, its 4 nearest Se (at first 2.65 to 2.68 Å away) move about 0.2 Å inwards. At a charge of −1, with one unpaired electron and 31% of the atoms' spin on one Se and two Cu, its 4 nearest Se (at first 2.65 to 2.68 Å away) move about 0.2 Å inwards. At a charge of 0, its 4 nearest Se (at first 2.65 to 2.68 Å away) move about 0.2 Å inwards.", "At a charge of 0 and −1 a carrier has a wide orbital, which in so small a cell gains up to 0.12 eV too much by exchange with itself, so it may be bound that much less.", "The study in r²SCAN has these doubts, which the hybrid hasn't tested. With the Fermi level at the conduction-band bottom, Cu on Cd's site and a distant vacancy of Cu together cost 0.6 eV less, so there this vacancy may turn into such a pair.", "Another form of this crystal is 3 meV per atom lower, so this one may be unstable to a distortion that this supercell can't hold."]}, "run_times": {"this_property": ["Our DFT code, r²SCAN single point (16 atoms, 36 k-points): 26 s on 4 vCPUs (AMD EPYC).", "Our DFT code, HSE06 single point, 2 runs (16 atoms, 54 k-points): 4.3 to 4.7 min each on 16 vCPUs (AMD EPYC).", "Our DFT code, HSE06 single point with band energies (16 atoms, 54 k-points, bands at 4 k-points): 7.3 min on 16 vCPUs (AMD EPYC).", "Our DFT code, r²SCAN single point with band energies (16 atoms, 54 k-points, bands at 4 k-points): 33 s on 4 vCPUs (AMD EPYC).", "Our DFT code, r²SCAN DFPT permittivity and Born charges with their ground state (16 atoms, 36 k-points): 11 min on 16 vCPUs (AMD EPYC).", "Our DFT code, r²SCAN DFPT Γ-point phonons with their ground state (16 atoms, 36 k-points): 98 min on 16 vCPUs (AMD EPYC).", "pydefect, finite-size charge corrections, 15 runs: 2 to 3 s each on 4 vCPUs, summing to 38 s.", "Our DFT code, HSE06 single point of the perfect supercell for the step to the valence-band top (48 atoms, 1 k-point): 33 s on 16 vCPUs (Intel Xeon).", "Our DFT code, HSE06 single point with band edges for the step to the valence-band top (16 atoms, 48 k-points): 67 s on 16 vCPUs (Intel Xeon).", "Its runs, timed or not, include those on the perfect crystal, and the semilocal search for the defect's structures."]}}